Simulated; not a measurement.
{"formula": "Sr2WO5", "space_group": "Cmcm", "property": "Bader charges", "method": {"name": "r²SCAN, with Bader's analysis of the density", "program": "our DFT code", "known_error": "In our tests on over 100 crystals, our DFT code's and VASP's mean charges of an element differed by 0.01 e in the median, and by about 0.3 e at most, in perchlorates, where our DFT code's match a calculation with all the electrons."}, "notes": ["Sites are numbered by element in the order of the structure's list, and are given only where an element's atoms differ by 0.05 e or more.", "A Bader charge is not an oxidation state: in a salt it's usually smaller, and in an alloy it also counts how the atoms share the space.", "Our own script averages the atoms' charges, and gives any maximum of the density on a bond between two like atoms of a non-metal or metalloid to those atoms.", "The values leave out spin–orbit coupling.", "The remaining notes are on the crystal's structure and ground state.", "In a wide-gap oxide of Ti, V, Nb, Ta, Mo or W, the gap in r²SCAN is typically 0 to 15% below the measured edge of absorption, by our tests."], "caution": "The crystal's structure or ground state is in some doubt; see the notes after the results.", "structure": {"cell": {"a": 3.971, "b": 12.324, "c": 10.93}, "sites": [["Sr", "8f", 0, 0.1408, 0.0697], ["W", "4c", 0, 0.8449, 0.25], ["O", "4c", 0, 0.3286, 0.25], ["O", "8f", 0, 0.0497, 0.6292], ["O", "8f", 0, 0.2647, 0.6194]], "relaxed_in": "r²SCAN", "starting_structure": "a calculated one from the Alexandria database"}, "values": {"mean_charges_e": {"Sr": 1.62, "W": 3.16, "O": -1.28}, "charges_of_unlike_sites_e": {"O1": -1.24, "O2": -1.23, "O3": -1.35}, "mean_basin_volumes_Å3": {"Sr": 19.0, "W": 8.8, "O": 16.9}}, "ground_state": {"method": "r²SCAN", "program": "our DFT code", "energy_above_hull_meV_per_atom": 161, "magnetic_order": "none"}, "notes_on_the_results": {"notes": ["The remaining notes are on the crystal's structure and ground state.", "The crystal lies 161 meV per atom above another structure of this formula, one from our own calculations in space group C2/m.", "Another structure of this formula, one from the Materials Project in space group Pnma, lies 148 meV per atom below the crystal."]}, "run_times": {"this_property": ["Our DFT code, r²SCAN single point with Bader charges (16 atoms, 180 k-points): 17 s on 4 vCPUs (AMD EPYC)."]}}